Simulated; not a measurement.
{"formula": "CoCl2·H2O", "space_group": "Pna2_1", "property": "surface energy and band edges", "of": {"face": "(1 0 0)", "terminations": ["Cl, with H at 0.20 Å beneath it as cut", "Cl, with H at 0.20 Å beneath it as cut"]}, "method": {"name": "r²SCAN+U+rVV10 (U = 2.3 eV on Co) on a slab", "program": "dft"}, "notes": ["The cut breaks 5.1 Co–Cl (2.48 Å) bonds per nm², besides 5.1 H–Cl (2.21 Å) contacts, for the two new faces together.", "The slab's two sides end in the same planes, but their atoms may lie differently, so its energy and stress are their means, and any pair of numbers has one for each.", "In the slab, the orbitals that have a U started from the crystal's own filling. The free atoms were slightly shaken. The outer ions' other fillings weren't searched, and one may lie lower.", "The slab is bare and stoichiometric. A learned potential (PET-OMat) chose its cut and starting positions, from which r²SCAN+U+rVV10 relaxed it.", "The remaining notes are on the crystal's structure and ground state.", "In our tests on five chlorides and bromides, the gap in r²SCAN with a U was up to 1.5 eV too narrow.", "r²SCAN+U+rVV10 can choose the wrong magnetic order, or give one to a crystal that really has none.", "With a U, an order of the d orbitals can distort a crystal far more than it really does."], "caution": "Some of these results are doubtful; see the notes after them.", "structure": {"cell": {"a": 8.766, "b": 11.14, "c": 3.503}, "sites": [["Co", "4a", 0.179, 0.0206, 0], ["O", "4a", 0.1646, 0.6513, 0.4928], ["H", "4a", 0.0549, 0.6402, 0.5158], ["H", "4a", 0.1899, 0.7362, 0.5119], ["Cl", "4a", 0.0316, 0.1281, 0.4977], ["Cl", "4a", 0.1892, 0.4101, 0.0025]], "relaxed_in": "r²SCAN+U+rVV10 (U = 2.3 eV on Co)", "starting_structure": "a measured one from the Crystallography Open Database", "slab": {"atoms": 48, "thickness_A": 17.5, "surface_cell": {"a": 3.5, "b": 11.14, "gamma": 90.0}}}, "values": {"mean_surface_energy_J_per_m2": null, "ionisation_energy_eV": null, "electron_affinity_eV": null}, "ground_state": {"method": "r²SCAN+U+rVV10", "program": "dft", "energy_above_hull_meV_per_atom": 0, "magnetic_order": "antiferromagnetic"}, "notes_on_the_results": {"notes": ["The slab, or the cell that it's set against, may not have kept the crystal's state of spins and orbitals. So its figures are unreliable, and none is given as a value.", "The remaining notes are on the crystal's structure and ground state.", "The crystal's relaxation began in space group Pnma with 24 atoms in the primitive cell, and didn't keep that symmetry."], "on_the_method": {"known_error": "None applies, since it gives no value."}}, "run_times": {"this_property": ["The learned potential PET-OMat, first guess at the structure, which DFT may not use (24 atoms): 9 s on 4 vCPUs (Intel Xeon).", "The learned potential PET-OMat, screening and relaxations of candidate slabs, 3 runs (at most 96 atoms): from 2.9 min (1 face) to 8.1 min (13 faces) on 16 vCPUs, summing to 17 min.", "r²SCAN+U+rVV10 single point, 15 runs (spin-polarised): from 12 s (24 atoms, 18 k-points, cell with vacuum) to 4.6 min (72 atoms, 12 k-points, cell with vacuum) on 16 vCPUs, summing to 16 min.", "r²SCAN+U+rVV10 relaxation in a fixed cell, 10 runs (spin-polarised): from 57 s (48 atoms, 10 k-points, cell with vacuum, 7 steps) to 17 min (72 atoms, 10 k-points, cell with vacuum, 15 steps) on 16 vCPUs, summing to 51 min.", "r²SCAN+U+rVV10 single point with band energies, 5 runs (spin-polarised): from 12 s (24 atoms, 24 k-points, bands at 1 k-point) to 7.0 min (72 atoms, 12 k-points, bands at 29 k-points, cell with vacuum) on 16 vCPUs (Intel Xeon), summing to 15 min.", "HSE06 single point with band energies (24 atoms, 24 k-points, bands at 2 k-points, spin-polarised): 2.5 min on 16 vCPUs (Intel Xeon).", "HSE06 single point, 3 runs (spin-polarised, cell with vacuum): from 3.2 min (24 atoms, 8 k-points) to 9.2 min (48 atoms, 4 k-points) on 16 vCPUs (Intel Xeon), summing to 16 min.", "Together these used 31 vCPU-hours.", "These runs were for 4 cuts of its faces together."]}}